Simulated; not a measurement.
{"formula": "GdAs", "space_group": "Fm-3m", "property": "plasma frequency and Fermi velocity", "method": {"name": "r²SCAN+rVV10", "program": "The DFT code and BoltzTraP2 26.3.1", "known_error": "In our tests on 28 metals, its plasma frequencies missed the measured ones by 13% in the median and were mostly too high, most of all in the magnets Fe and FeSn, at 1.7 and 2.6 times the measured."}, "notes": ["BoltzTraP2 interpolated the bands from 213 irreducible k-points. The sums over the Fermi surface are at 300 K, without spin–orbit coupling. The plasma frequency is Drude's, unscreened. All electrons are taken to have one mean free path λ, which isn't calculated. Correlations that make electrons heavier are left out.", "These are the figures of the magnetic order that is given, and can change much with that order."], "caution": "The crystal's structure or ground state is in some doubt; see the notes after the results.", "structure": {"cell": {"a": 5.862}, "sites": [["Gd", "4a", 0, 0, 0], ["As", "4b", 0.5, 0.5, 0.5]], "relaxed_in": "r²SCAN+rVV10", "starting_structure": "a measured one from the Crystallography Open Database"}, "values": {"plasma_frequency_eV": 1.6, "rms_fermi_velocity_1e5_m_per_s": 5.49, "resistivity_times_mean_free_path_1e-16_ohm_m2": 109}, "ground_state": {"method": "r²SCAN+rVV10", "program": "dft", "energy_above_hull_meV_per_atom": 0, "magnetic_order": "antiferromagnetic", "kind_of_order_is_decided_in_this_method": false}, "notes_on_the_results": {"notes": ["On their own k-mesh, these sums have 0.082 states per eV and atom at the Fermi level.", "The remaining notes are on the crystal's structure and ground state.", "The magnetic order is undecided, since the lowest states are too close to rank with confidence.", "r²SCAN+rVV10 can choose the wrong magnetic order in a metal."]}, "run_times": {"this_property": ["r²SCAN+rVV10 single point with band energies, 3 runs (4 atoms, 2,048 k-points, spin-polarised): from 10 s (bands at 98 k-points) to 16 s (bands at 320 k-points) on 16 vCPUs (AMD EPYC), summing to 41 s.", "BoltzTraP2, band interpolation and Boltzmann transport, 2 runs (4 atoms, 8 bands): 8 s (98 irreducible k-points) and 9 s (213 irreducible k-points) on 4 vCPUs (AMD EPYC).", "Together these used 12 vCPU-minutes."]}}